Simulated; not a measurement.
{"title": "On SrF₂(111), one Sr atom takes 2 acnac in exchange for the surface's halide", "sort": "ligand exchange", "process": "A model of a step in thermal atomic layer etching. Materials and reagents are varied systematically, so this pair needn't be a known or workable etch.", "surface": "SrF₂(111). The reacting atom is one of the top Sr atoms, chosen for its low coordination. It starts with 7 F as neighbours, of which no F is terminal.", "notation": "Each energy is that of its equation's right side less the left, so it's negative where energy is released. What isn't in square brackets is a gas. acnac is 4-iminopent-2-en-2-olate.", "series": [{"series": "On fluorides and fluorinated surfaces, a metal atom takes 2 acnac in exchange for the surface's halide", "what_changes": "the surface", "here": "SrF₂(111)"}, {"series": "On the (111) face of a fluorite difluoride, a metal atom takes 2 acnac in exchange for the surface's halide", "what_changes": "the compound", "here": "SrF₂"}, {"series": "On SrF₂(111), one Sr atom takes 2 of an anionic ligand in exchange for the surface's halide", "what_changes": "the ligand", "here": "acnac"}, {"series": "On SrF₂(111), one Sr atom takes one acnac after another", "what_changes": "their number", "here": 2}, {"series": "On fluorides and fluorinated surfaces, a metal atom takes as many acnac as its valence", "what_changes": "the surface", "here": "SrF₂(111)"}], "method": {"slab": "The slab was cut from the crystal, at r²SCAN+rVV10's lattice, as a stoichiometric and nonpolar one whose ending the learned potential PET-MAD chose. Both its sides were relaxed in r²SCAN+rVV10 before its lowest atoms were held. For this record DFT relaxed all but the 18 held atoms of the slab's 81 (Sr₂₇F₅₄), in a periodic cell of 12.23 by 12.23 Å at 60° (1.29 nm²) that is 27.5 Å high.", "dft": "Plane-wave PAW DFT in our DFT code, with a cutoff of 570 eV (around which the plane waves fade out), the Γ point alone, Gaussian smearing of 0.02 eV and a dipole correction. Each gas is one molecule in a box, at the same cutoff. Structures were converged on r²SCAN+rVV10's own forces, to 0.03 eV/Å unless a doubt says otherwise, by our optimiser, in which a learned potential only chooses the next point. Each energy is then a single point with a search for lower electronic states, magnetic ones included. The values in HSE06-D3(BJ), rev-vdW-DF2, RPBE and ωB97M-V are such single points on r²SCAN+rVV10's structures, and not those methods' own minima or saddles. RPBE has no dispersion term, so can put a state that dispersion binds, as it does a large adsorbed molecule, far too high.", "search": "Each changed surface was searched with the potential PET-MAD-S 1.6, learned from r²SCAN without spin, with D3(BJ) added, in 144 to 480 relaxations from random starts, short hot dynamics, ligands placed anew and hops of anions. Only forms in which every ligand is whole and bonded to the reacting atom, and no other metal atom has moved by over 1.6 Å, were counted. Those counts include a deeper search, from new starts and with more moves of anions, for the surface with 2 acnac on its Sr atom and 2 F fewer and the surface without its Sr atom and 2 F. The vacancy was also searched without the limit on moves, which gained 0.1 eV at most. Molecules' shapes and spins were searched with the learned potential OrbMol-v2. DFT relaxed the lowest one or few of each, and its own lowest is given. A lower form may exist.", "crystal": "The bulk crystal is SrF₂ in the space group Fm-3m, relaxed in r²SCAN+rVV10, with a 6×6×6 mesh of k-points."}, "known_errors": ["This sort missed our check against the temperatures at which chlorosilanes and TiCl₄ begin to etch fluoride powders, which tests only an order. Over 17 cases, the energy of an atom's whole removal from one flat face in r²SCAN+rVV10 put 28 of 38 like pairs (74%) in the measured order, where the mark was 75% and chance gives 50%. Those cases rest on seven slabs, and no other ligand or sort of surface was tested.", "A search with twice the effort and another seed led DFT to a form of one of the changed surfaces over 0.1 eV lower in 11 of 46 repeated cases (by up to 1.33 eV). Those repeats were made without any deeper search. On halides, slabs with 1.5 to 2.1 times the atoms changed 12 cases' energies by 0.076 eV on average (2.1% of their mean size), and by at most 0.22. VASP, on the same structures and where it found the same total moments, changed 26 cases' energies by 0.035 eV on average (1.3% of their mean size), and by at most 0.18. A finer k-mesh changed 24 cases' energies by 0.007 eV on average (0.2% of their mean size), and by at most 0.08.", "With two or more ligands on the atom, one search alone can miss a far lower form. ", "Molecules and crystals passed our check of the changes between like cases, against measured or tabulated enthalpies, which include the vibrations that these energies lack. r²SCAN+rVV10's mean errors, with their shares of the enthalpies' mean size, were 0.17 eV (5%) for 19 sublimations of halides, 0.10 eV (9%) for 13 gaseous dimers and adducts, 0.31 eV (33%) for 9 gas reactions that each exchange two to four F for Cl (half of it from InF₃ alone) and 0.33 eV (35%) for 4 reactions that form gaseous acetylacetonates. In the first two groups its values mostly lie above the enthalpies. On r²SCAN+rVV10's structures the four shares were 4, 8, 50 and 52% in HSE06-D3(BJ); 11, 10, 39 and 46% in rev-vdW-DF2; 43, 42, 41 and 53% in RPBE; 4, 5, 35 and 24% in ωB97M-V.", "Energies are electronic ones, extrapolated to no smearing, with no zero-point, thermal or entropy terms and no spin–orbit coupling. They hold for this slab and coverage, and the slab's size wasn't varied for this case.", "These are differences between minima. No barrier was calculated, nor any decomposition of the ligands, and each gas is the one written molecule, though some would condense or form larger ones."], "values": [{"quantity": "energy to take up the last ligand from its acid", "definition": "[the surface with 1 acnac on its Sr atom and 1 F fewer] + Hacnac → [the surface with 2 acnac on its Sr atom and 2 F fewer] + HF", "eV": {"r²SCAN+rVV10": 0.8, "HSE06-D3(BJ)": 0.7, "rev-vdW-DF2": 0.92, "RPBE": 1.9, "ωB97M-V": 0.69}, "agreement": "The 4 methods with dispersion agree on the sign, and span 0.23 eV, or 29% of r²SCAN+rVV10's value. RPBE, without dispersion, has the same sign as r²SCAN+rVV10."}, {"quantity": "energy for the atom to leave with its ligands", "definition": "[the surface with 2 acnac on its Sr atom and 2 F fewer] → [the surface without its Sr atom and 2 F] + Sr(acnac)₂", "eV": {"r²SCAN+rVV10": 5.02, "HSE06-D3(BJ)": 5.05, "rev-vdW-DF2": 4.39, "RPBE": 1.87, "ωB97M-V": 5.15}, "agreement": "The 4 methods with dispersion agree on the sign, and span 0.76 eV, or 15% of r²SCAN+rVV10's value. RPBE, without dispersion, has the same sign as r²SCAN+rVV10."}, {"quantity": "energy for the atom to leave as its plain halide", "definition": "[the starting surface] → [the surface without its Sr atom and 2 F] + SrF₂", "eV": {"r²SCAN+rVV10": 6.8, "HSE06-D3(BJ)": 6.65, "rev-vdW-DF2": 6.22, "RPBE": 5.05, "ωB97M-V": 6.88}, "agreement": "The 4 methods with dispersion agree on the sign, and span 0.66 eV, or 10% of r²SCAN+rVV10's value. RPBE, without dispersion, has the same sign as r²SCAN+rVV10."}, {"quantity": "energy of the whole removal from this site", "definition": "[the starting surface] + 2 Hacnac → [the surface without its Sr atom and 2 F] + Sr(acnac)₂ + 2 HF", "eV": {"r²SCAN+rVV10": 6.74, "HSE06-D3(BJ)": 6.49, "rev-vdW-DF2": 6.29, "RPBE": 5.24, "ωB97M-V": 6.69}, "agreement": "The 4 methods with dispersion agree on the sign, and span 0.45 eV, or 7% of r²SCAN+rVV10's value. RPBE, without dispersion, has the same sign as r²SCAN+rVV10."}, {"quantity": "energy of the whole removal from the bulk crystal", "definition": "[one Sr atom's share of the bulk crystal] + 2 Hacnac → Sr(acnac)₂ + 2 HF", "eV": {"r²SCAN+rVV10": 4.58, "HSE06-D3(BJ)": 4.42, "rev-vdW-DF2": 4.27, "RPBE": 3.48, "ωB97M-V": 4.45}, "agreement": "The 4 methods with dispersion agree on the sign, and span 0.31 eV, or 7% of r²SCAN+rVV10's value. RPBE, without dispersion, has the same sign as r²SCAN+rVV10."}], "states": {"about": "All of these are r²SCAN+rVV10's, unless a key names another method. An atom's number is its place in the cell, and a bonded neighbour is any atom within about 1.3 times the sum of the covalent radii. A slab's gap and edges are those of the whole thin slab at its k-points, surface states and underside included, so they aren't the material's own. Where a molecule has no bound empty level, its LUMO is a state of its box. The dipole is the whole cell's, and is positive where its positive end is on top. Numbers differ from state to state. Positions are those of the reacting atom, its ligands and their bonded neighbours, or of the atoms around a vacancy, with the vacuum along +z.", "each": [{"state": "the starting surface", "formula": "Sr₂₇F₅₄", "bonded_neighbours_Å": {"Sr21": "F45 2.47, F70 2.49, F71 2.49, F65 2.49, F43 2.50, F63 2.50, F44 2.50"}, "bonds_that_tie_it_to_the_surface_Å": {"Sr21": [2.47, 2.49, 2.49, 2.49, 2.5, 2.5, 2.5]}, "bader_charges_e": {"Sr21": 1.72}, "gap_eV": {"r²SCAN+rVV10": 7.2, "HSE06-D3(BJ)": 8.32}, "band_edges_from_the_vacuum_eV": {"r²SCAN+rVV10": {"highest_filled": -8.15, "lowest_empty": -0.95}, "HSE06-D3(BJ)": {"highest_filled": -9.22, "lowest_empty": -0.9}}, "dipole_e_Å": 0.0, "positions_Å": "Sr21 10.19 3.53 13.45; F43 10.19 1.17 12.61; F44 12.23 4.70 12.61; F45 10.19 3.53 10.98; F63 8.15 4.70 12.61; F65 12.23 2.35 14.26; F70 10.19 5.88 14.25; F71 8.15 2.35 14.26"}, {"state": "the surface with 1 acnac on its Sr atom and 1 F fewer", "formula": "Sr₂₇C₅H₈NOF₅₃", "other_starts_relaxed_by_dft_lie_higher_by_eV": [0.0, 0.0, 0.01], "bonded_neighbours_Å": {"Sr21": "F70 2.50, F64 2.50, F44 2.52, F69 2.52, F43 2.53, F45 2.62, N87 2.57, O81 2.74"}, "bonds_that_tie_it_to_the_surface_Å": {"Sr21": [2.5, 2.5, 2.52, 2.52, 2.53, 2.62]}, "ligands'_bonds_to_metal_atoms_Å": ["acnac: O81–Sr20 2.69, O81–Sr21 2.74, O81–Sr22 2.69, N87–Sr21 2.57"], "rise_from_its_starting_place_Å": 0.14, "bader_charges_e": {"Sr21": 1.71, "O81": -1.31, "N87": -1.25, "sum over the ligands": -0.84}, "gap_eV": {"r²SCAN+rVV10": 3.83, "HSE06-D3(BJ)": 4.65}, "dipole_e_Å": 0.18}, {"state": "the surface with 2 acnac on its Sr atom and 2 F fewer", "formula": "Sr₂₇C₁₀H₁₆N₂O₂F₅₂", "other_starts_relaxed_by_dft_lie_higher_by_eV": [0.01, 0.04, 0.05, 0.08], "bonded_neighbours_Å": {"Sr21": "F64 2.43, F69 2.46, F43 2.47, F62 2.47, F44 2.52, O80 2.68, O95 2.77, C96 3.15"}, "bonds_that_tie_it_to_the_surface_Å": {"Sr21": [2.43, 2.46, 2.47, 2.47, 2.52]}, "ligands'_bonds_to_metal_atoms_Å": ["acnac: O80–Sr19 2.72, O80–Sr21 2.68, O80–Sr24 2.73, N86–Sr24 2.59", "acnac: O95–Sr21 2.77, O95–Sr25 2.74, O95–Sr27 2.56, N101–Sr25 2.69"], "rise_from_its_starting_place_Å": 0.08, "bader_charges_e": {"Sr21": 1.71, "O80": -1.31, "N86": -1.25, "O95": -1.31, "N101": -1.27, "sum over the ligands": -1.68}, "gap_eV": {"r²SCAN+rVV10": 3.6, "HSE06-D3(BJ)": 4.42}, "band_edges_from_the_vacuum_eV": {"r²SCAN+rVV10": {"highest_filled": -4.88, "lowest_empty": -1.28}, "HSE06-D3(BJ)": {"highest_filled": -5.29, "lowest_empty": -0.88}}, "dipole_e_Å": 0.32, "positions_Å": "Sr19 6.06 3.54 13.44; Sr21 10.22 3.57 13.53; Sr24 8.14 -0.04 13.55; Sr25 14.24 3.58 13.62; Sr27 12.25 -0.09 13.40; F43 10.18 1.25 12.70; F44 10.19 3.53 11.02; F62 8.16 4.63 12.66; F64 12.22 4.63 12.63; F69 10.19 5.92 14.26; O80 8.15 2.41 14.77; C81 8.00 2.77 16.02; C82 8.05 4.26 16.28; C83 7.79 1.94 17.10; C84 7.72 0.51 17.14; C85 7.38 -0.06 18.50; N86 7.93 -0.25 16.12; H87 7.24 4.79 15.77; H88 7.99 4.48 17.34; H89 8.99 4.68 15.90; H90 7.66 2.44 18.05; H91 6.41 0.31 18.84; H92 7.35 -1.15 18.48; H93 8.12 0.25 19.24; H94 7.81 -1.23 16.38; O95 12.23 2.09 14.74; C96 11.64 2.04 15.89; C97 11.22 0.69 16.38; C98 11.39 3.14 16.70; C99 12.04 4.41 16.60; C100 11.59 5.45 17.59; N101 12.99 4.63 15.75; H102 10.75 0.74 17.37; H103 10.51 0.20 15.71; H104 12.11 0.05 16.46; H105 10.76 2.98 17.56; H106 11.65 5.06 18.61; H107 12.21 6.35 17.53; H108 10.55 5.73 17.41; H109 13.39 5.56 15.87"}, {"state": "Hacnac", "formula": "C₅H₉NO", "bonded_neighbours_Å": {"H1": "N8 1.02"}, "bader_charges_e": {"H1": 0.51, "O2": -1.21, "N8": -1.28}}, {"state": "HF", "formula": "HF", "bonded_neighbours_Å": {"H1": "F2 0.92"}, "bader_charges_e": {"H1": 0.72, "F2": -0.72}}, {"state": "the surface without its Sr atom and 2 F", "formula": "Sr₂₆F₅₂", "other_starts_relaxed_by_dft_lie_higher_by_eV": [0.28, 0.48], "bonded_neighbours_Å": {"F62": "Sr20 2.35, Sr19 2.44, Sr18 2.46", "F42": "Sr26 2.36, Sr23 2.44, Sr8 2.46", "F43": "Sr21 2.41, Sr24 2.41, Sr9 2.51", "F44": "Sr9 2.38, Sr18 2.38, Sr8 2.38", "F68": "Sr19 2.34, Sr23 2.34", "Sr20": "F62 2.35, F50 2.39, F51 2.41, F69 2.43, F52 2.46, F65 2.49", "Sr26": "F42 2.36, F50 2.38, F53 2.41, F63 2.43, F56 2.46, F65 2.48", "Sr24": "F58 2.36, F61 2.40, F43 2.41, F67 2.44, F56 2.46, F64 2.47"}, "gap_eV": {"r²SCAN+rVV10": 5.98, "HSE06-D3(BJ)": 7.01}, "dipole_e_Å": 0.24, "positions_Å": "Sr20 8.00 7.05 13.36; Sr24 8.29 14.25 13.37; Sr26 6.03 10.44 13.36; F42 4.12 11.61 12.62; F43 6.28 15.40 12.67; F44 10.20 3.54 10.73; F62 8.04 4.81 12.62; F68 7.66 2.07 14.63"}, {"state": "Sr(acnac)₂", "formula": "SrC₁₀H₁₆N₂O₂", "bonded_neighbours_Å": {"Sr1": "O17 2.35, O2 2.35, N23 2.52, N8 2.52"}, "bader_charges_e": {"Sr1": 1.68, "O2": -1.31, "N8": -1.3, "O17": -1.31, "N23": -1.3}, "homo_lumo_gap_eV": {"r²SCAN+rVV10": 3.5, "HSE06-D3(BJ)": 4.23}, "positions_Å": "Sr1 10.68 9.35 10.50; O2 8.68 8.30 11.14; C3 7.92 8.29 12.16; C4 6.69 7.43 12.06; C5 8.13 9.02 13.33; C6 9.21 9.88 13.64; C7 9.14 10.51 15.01; N8 10.22 10.17 12.85; H9 6.99 6.40 11.86; H10 6.07 7.45 12.95; H11 6.10 7.75 11.20; H12 7.39 8.90 14.11; H13 9.07 9.75 15.79; H14 10.01 11.13 15.22; H15 8.25 11.13 15.10; H16 10.84 10.81 13.32; O17 11.53 10.58 8.69; C18 12.58 10.56 7.97; C19 12.65 11.60 6.88; C20 13.64 9.67 8.11; C21 13.79 8.62 9.05; C22 15.06 7.82 8.92; N23 12.91 8.30 9.99; H24 12.56 12.59 7.33; H25 13.57 11.55 6.30; H26 11.79 11.48 6.22; H27 14.46 9.78 7.41; H28 15.93 8.48 8.97; H29 15.15 7.07 9.70; H30 15.10 7.32 7.95; H31 13.27 7.51 10.51"}, {"state": "SrF₂", "formula": "SrF₂", "bonded_neighbours_Å": {"Sr1": "F3 2.11, F2 2.11"}, "bader_charges_e": {"Sr1": 1.68, "F3": -0.84}}]}, "run_times": ["r²SCAN+rVV10 relaxation in our DFT code, with the learned potential PET-MAD choosing the steps, 16 runs (78 to 109 atoms): 25 to 165 s each on 16 vCPUs (AMD EPYC, Intel Xeon).", "r²SCAN+rVV10 single point in our DFT code, with a search for lower electronic states, 16 runs (78 to 109 atoms): 33 to 377 s each on 16 vCPUs (AMD EPYC, Intel Xeon).", "search for low forms with the learned potential PET-MAD and D3(BJ), 7 runs (78 to 109 atoms): 1,191 to 4,005 s each on 16 vCPUs (AMD EPYC, Intel Xeon).", "search for low forms with the learned potential PET-MAD and D3(BJ) (81 atoms): 1,567 s on 32 vCPUs (AMD EPYC).", "rev-vdW-DF2 single point in our DFT code, with a search for lower electronic states, 5 runs (78 to 109 atoms): 29 to 69 s each on 16 vCPUs (AMD EPYC).", "RPBE single point in our DFT code, with a search for lower electronic states, 5 runs (78 to 109 atoms): 20 to 33 s each on 16 vCPUs (AMD EPYC).", "HSE06-D3(BJ) single point in our DFT code, with a search for lower electronic states, 3 runs (78 to 81 atoms): 13 to 14 s each on one H200.", "ωB97M-V single point in our DFT code, with a search for lower electronic states, 3 runs (78 to 95 atoms): 20 to 36 s each on one H200.", "HSE06-D3(BJ) single point in our DFT code, with a search for lower electronic states, 2 runs (95 to 109 atoms): 16 to 24 s each on one H100.", "ωB97M-V single point in our DFT code, with a search for lower electronic states, 2 runs (78 to 109 atoms): 22 to 38 s each on one H100.", "search for a molecule's low forms with the learned potential OrbMol-v2, 4 runs (2 to 31 atoms): 8 to 225 s each on 8 vCPUs (AMD EPYC, Intel Xeon).", "r²SCAN+rVV10 relaxation of a molecule in our DFT code, with the learned potential OrbMol-v2 choosing the steps, 4 runs (2 to 31 atoms): 12 to 147 s each on 16 vCPUs (AMD EPYC, Intel Xeon).", "r²SCAN+rVV10 single point of a molecule in our DFT code, with a search for lower electronic states, 3 runs (2 to 16 atoms): 29 to 53 s each on 8 vCPUs (AMD EPYC).", "rev-vdW-DF2 single point of a molecule in our DFT code, with a search for lower electronic states, 3 runs (2 to 16 atoms): 18 to 33 s each on 8 vCPUs (AMD EPYC).", "RPBE single point of a molecule in our DFT code, with a search for lower electronic states, 3 runs (2 to 16 atoms): 9 to 18 s each on 8 vCPUs (AMD EPYC).", "HSE06-D3(BJ) single point of a molecule in our DFT code, with a search for lower electronic states (16 atoms): 19 s on one H200.", "ωB97M-V single point of a molecule in our DFT code, with a search for lower electronic states (16 atoms): 20 s on one H200.", "HSE06-D3(BJ) single point of a molecule in our DFT code, with a search for lower electronic states, 2 runs (2 to 3 atoms): 19 to 25 s each on 8 vCPUs (AMD EPYC).", "ωB97M-V single point of a molecule in our DFT code, with a search for lower electronic states, 2 runs (2 to 3 atoms): 66 to 75 s each on 8 vCPUs (AMD EPYC).", "r²SCAN+rVV10 single point of a molecule in our DFT code, with a search for lower electronic states (31 atoms): 135 s on 16 vCPUs (Intel Xeon 6975P-C).", "rev-vdW-DF2 single point of a molecule in our DFT code, with a search for lower electronic states (31 atoms): 64 s on 16 vCPUs (Intel Xeon 6975P-C).", "RPBE single point of a molecule in our DFT code, with a search for lower electronic states (31 atoms): 46 s on 16 vCPUs (Intel Xeon 6975P-C).", "HSE06-D3(BJ) single point of a molecule in our DFT code, with a search for lower electronic states (31 atoms): 15 s on one H100.", "ωB97M-V single point of a molecule in our DFT code, with a search for lower electronic states (31 atoms): 30 s on one H100.", "r²SCAN+rVV10 single point of the bulk crystal in our DFT code, with a search for lower electronic states (3 atoms): 4 s on 16 vCPUs (AMD EPYC).", "rev-vdW-DF2 single point of the bulk crystal in our DFT code, with a search for lower electronic states (3 atoms): 4 s on 16 vCPUs (AMD EPYC).", "RPBE single point of the bulk crystal in our DFT code, with a search for lower electronic states (3 atoms): 3 s on 16 vCPUs (AMD EPYC).", "HSE06-D3(BJ) single point of the bulk crystal in our DFT code, with a search for lower electronic states (3 atoms): 30 s on 16 vCPUs (AMD EPYC).", "ωB97M-V single point of the bulk crystal in our DFT code, with a search for lower electronic states (3 atoms): 18 s on one H200."]}